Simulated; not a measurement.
{"formula": "TaRu3", "space_group": "I4/mmm", "property": "plasma frequency and Fermi velocity", "method": {"name": "r²SCAN", "program": "The DFT code and BoltzTraP2 26.3.1", "known_error": "In our tests on 28 metals, its plasma frequencies missed the measured ones by 13% in the median and were mostly too high, most of all in the magnets Fe and FeSn, at 1.7 and 2.6 times the measured."}, "notes": ["BoltzTraP2 interpolated the bands from 2669 irreducible k-points. The sums over the Fermi surface are at 300 K, without spin–orbit coupling. The plasma frequency is Drude's, unscreened. All electrons are taken to have one mean free path λ, which isn't calculated. Correlations that make electrons heavier are left out."], "caution": "The crystal's structure or ground state is in some doubt; see the notes after the results.", "structure": {"cell": {"a": 3.856, "c": 15.658}, "sites": [["Ta", "4e", 0, 0, 0.1196], ["Ru", "4c", 0, 0.5, 0], ["Ru", "4d", 0, 0.5, 0.25], ["Ru", "4e", 0, 0, 0.3716]], "relaxed_in": "r²SCAN", "starting_structure": "a calculated one from the Alexandria database"}, "values": {"plasma_frequency_eV": 5.95, "rms_fermi_velocity_1e5_m_per_s": 4.52, "resistivity_times_mean_free_path_1e-16_ohm_m2": 6.8, "lowest_plasma_frequency_eV": 5.05, "highest_plasma_frequency_eV": 6.36, "resistivity_times_mean_free_path_along_best_axis_1e-16_ohm_m2": 5.98, "resistivity_times_mean_free_path_along_worst_axis_1e-16_ohm_m2": 9.36}, "ground_state": {"method": "r²SCAN", "program": "dft", "energy_above_hull_meV_per_atom": 83, "magnetic_order": "none"}, "notes_on_the_results": {"notes": ["The plasma frequency is 6.36 eV in the ab plane and 5.05 along c, with a root mean square of 5.95. On their own k-mesh, these sums have 0.97 states per eV and atom at the Fermi level.", "The resistivity times λ is 5.98 × 10⁻¹⁶ Ω m² in the ab plane and 9.36 along c, with a harmonic mean of 6.80.", "The remaining notes are on the crystal's structure and ground state.", "Another structure of this formula, one from the Materials Project in space group Pm-3m, lies 18 meV per atom below the crystal."]}, "run_times": {"this_property": ["r²SCAN single point with band energies, 2 runs (8 atoms, 400 k-points): 14 s (bands at 65 k-points) and 17 s (bands at 161 k-points) on 4 vCPUs (AMD EPYC).", "r²SCAN single point with band energies, 9 runs (8 atoms, 400 k-points): from 10 s (bands at 320 k-points) to 17 s (bands at 1,066 k-points) on 16 vCPUs (AMD EPYC), summing to 2.0 min.", "BoltzTraP2, band interpolation and Boltzmann transport, 5 runs (8 atoms, 12 bands): from 5 s (65 irreducible k-points) to 52 s (2,669 irreducible k-points) on 4 vCPUs (Intel Xeon), summing to 86 s.", "Together these used 40 vCPU-minutes."]}}